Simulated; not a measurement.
{"formula": "Ca2NH", "space_group": "Fd-3m", "property": "lattice thermal conductivity", "of": {"temperature_K": 600}, "method": {"name": "the phonons' Boltzmann equation with three-phonon, four-phonon and isotope scattering, and wave-like tunnelling between branches, on forces from r²SCAN", "program": "The DFT code, phono3py 4.13 and FourPhonon 1.3, with our own scripts for the force constants", "known_error": "In our test of r²SCAN near 300 K on 7 crystals with such strongly damped phonons, it was typically a factor of 1.4 from the measured value, and mostly too low. None of those was a metal or a magnet, or held hydrogen."}, "notes": ["The conductivity is a mean over directions, for the perfect lattice as it is at 0 K, whether or not that survives to this temperature.", "The force constants were fitted to the forces in 40 randomly displaced supercells, with Born charges found by perturbation theory with r²SCAN.", "The strongest bonds set the cubic forces' share, which says little of a loosely held atom.", "The carriers' medians are weighted by the heat that each mode carries, and that of the free path needn't be the product of the other two. These medians follow whichever modes still carry the heat, so more scattering can raise them.", "Branches are counted from the lowest at each wavevector.", "The phonons' mesh has 343 wavevectors, and a listed mode's share of the heat is that of all its equivalent wavevectors together. The modes nearest Γ also stand for the longer waves that the mesh misses, so their shares, and those of the lowest frequencies, depend on the mesh.", "Tunnelling between branches is in the conductivity, and is left out of the shares of the heat and of the medians.", "Hydrogen's zero-point motion is large, and its effect on the force constants is left out. In our test, r²SCAN gave LiH 1.5 times its measured conductivity, and NaH 3 times a pressed pellet's.", "Wavevectors q are in the reciprocal axes of the conventional cell.", "The remaining notes are on the crystal's structure and ground state.", "The gap in r²SCAN is typically 20 to 30% too narrow, by our tests."], "caution": "Some of these results are doubtful; see the notes after them.", "values": {"conductivity_W_per_m_K": 4.2, "isotopically_pure_conductivity_W_per_m_K": 4.2, "conductivity_in_100_nm_grains_W_per_m_K": 3.1, "frequency_below_which_heat_is_carried_in_100_nm_grains_cm-1": {"50%": 89, "90%": 254}, "percent_of_heat_by_the_lowest_three_branches_in_100_nm_grains": 75, "lattice_thermal_diffusivity_mm2_per_s": 1.7, "isochoric_heat_capacity_MJ_per_m3_K": 2.4, "heat_carriers": {"median_free_path_nm": 26, "median_speed_km_per_s": 3.8, "median_lifetime_ps": 5.3, "percent_of_heat_capacity_that_carries_half_the_heat": 0.84}, "frequency_below_which_heat_is_carried_cm-1": {"50%": 79, "90%": 218}, "percent_of_heat_by_frequency_cm-1": {"0 to 50": 18, "50 to 100": 48, "100 to 150": 17, "150 to 200": 4, "200 to 250": 4, "250 to 300": 3, "over 300": 4}, "percent_of_heat_by_branch": {"1": 19, "2": 33, "3": 31, "4": 1, "5": 1, "6": 2, "7 to 48": 14}, "modes_that_carry_the_most_heat": [{"branch": 3, "at": "q = (1/7, 1/7, 1/7)", "equivalent_wavevectors": 8, "frequency_cm-1": 58, "speed_km_per_s": 6.9, "lifetime_ps": 17, "percent_of_heat": 14.9}, {"branch": 1, "at": "q = (2/7, 0, 0)", "equivalent_wavevectors": 6, "frequency_cm-1": 42, "speed_km_per_s": 4.2, "lifetime_ps": 26, "percent_of_heat": 6.2}, {"branch": 2, "at": "q = (2/7, 0, 0)", "equivalent_wavevectors": 6, "frequency_cm-1": 42, "speed_km_per_s": 4.2, "lifetime_ps": 26, "percent_of_heat": 6.2}, {"branch": 2, "at": "q = (2/7, 2/7, 0)", "equivalent_wavevectors": 12, "frequency_cm-1": 60, "speed_km_per_s": 4.3, "lifetime_ps": 13, "percent_of_heat": 5.3}, {"branch": 3, "at": "q = (3/7, 1/7, 1/7)", "equivalent_wavevectors": 24, "frequency_cm-1": 100, "speed_km_per_s": 5.4, "lifetime_ps": 3.8, "percent_of_heat": 4.5}, {"branch": 2, "at": "q = (4/7, 2/7, 0)", "equivalent_wavevectors": 24, "frequency_cm-1": 90, "speed_km_per_s": 3.7, "lifetime_ps": 7.9, "percent_of_heat": 3.8}, {"branch": 3, "at": "q = (2/7, 2/7, 0)", "equivalent_wavevectors": 12, "frequency_cm-1": 88, "speed_km_per_s": 5.7, "lifetime_ps": 5.2, "percent_of_heat": 3.7}, {"branch": 2, "at": "q = (3/7, 1/7, 1/7)", "equivalent_wavevectors": 24, "frequency_cm-1": 64, "speed_km_per_s": 3.6, "lifetime_ps": 7.2, "percent_of_heat": 3.6}], "heat_capacity_weighted_anharmonic_linewidth_percent_of_frequency": 5.8, "cubic_forces_at_classical_thermal_displacements_percent_of_harmonic": 21, "four_phonon_percent_of_heat_carrying_phonons_scattering": 9, "tunnelling_percent_of_conductivity": 12}, "structure": {"origin_choice": 2, "cell": {"a": 10.061}, "sites": [["Ca", "32e", 0.238, 0.238, 0.238], ["N", "16c", 0, 0, 0], ["H", "16d", 0.5, 0.5, 0.5]], "relaxed_in": "r²SCAN", "starting_structure": "a measured one, of the deuterated compound, from the Crystallography Open Database"}, "ground_state": {"method": "r²SCAN", "program": "dft", "energy_above_hull_meV_per_atom": 0, "magnetic_order": "none"}, "notes_on_the_results": {"notes": ["The conductivity would be 10% higher without four-phonon scattering, and 1% lower in the relaxation-time approximation.", "Our own correction for the longest sound waves, which phono3py's mesh samples poorly, gives 15% of the conductivity.", "The grains' walls are taken to scatter every phonon. The conductivity in grains includes 0.49 W/(m K) of tunnelling, which was calculated again with the walls' scattering added to the modes' widths.", "Tunnelling isn't calculated again for the mean values without four-phonon scattering and with one isotope of each element, but is held at 0.49 W/(m K).", "By the fitted force constants, the lowest optical mode at Γ is 151 cm⁻¹, with 85% of its kinetic energy on Ca and 15% on N; and the lowest mode of the waves that double the cell, at L, is 84 cm⁻¹, moving the atoms mostly across the wavevector, with 87% of its kinetic energy on Ca and 13% on N. A mode can be low because its atoms are heavy, so these shares needn't show which atom is held most loosely.", "At 600 K its phonons are strongly damped. Heat then also shifts their frequencies, which is left out, and can change the value by a third or more.", "A separate calculation of its harmonic spectrum, by frozen waves, found no imaginary mode at its own wavevectors."]}, "run_times": {"this_property": ["Drawing of randomly displaced supercells: 2 s on 4 vCPUs (Intel Xeon).", "r²SCAN single point, 44 runs: from 10 s (48 atoms, 9 k-points) to 28 s (80 atoms, 2×2×2 k-mesh) on 16 vCPUs (AMD EPYC), summing to 13 min.", "r²SCAN DFPT permittivity and Born charges with their ground state (16 atoms, 4×4×4 k-mesh, further k-points of its own for the field's response): 12 s on 16 vCPUs (AMD EPYC).", "phono3py and FourPhonon, phonon Boltzmann transport with three-phonon scattering and randomly sampled four-phonon processes, after a fit of force constants to given forces (16 atoms, 343 three-phonon q-points): 70 s on 16 vCPUs (AMD EPYC).", "Together these used 3.9 vCPU-hours."]}}